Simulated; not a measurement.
{"formula": "Y6PdBi2", "space_group": "P-62m", "property": "magnetic moments under pressure", "method": {"name": "r²SCAN+rVV10, from cells of slightly less and more volume with the shape and atoms relaxed, at 0 K", "program": "dft", "known_error": "In our tests of r²SCAN on three strongly magnetic metals, the net moment's fall with pressure was within 12% of the measured one in two of them, but three times too small in YFe₂, and in 29 crystals whose d ln m/d ln V was 1 or more, another meta-GGA found no magnetic order in half, and typically differed by a factor of two in the rest."}, "notes": ["The values leave out spin–orbit coupling.", "The remaining notes are on the crystal's structure and ground state.", "r²SCAN+rVV10 can give a metal moments that are too large, or that the real one lacks, and can choose the wrong order."], "values": {"log_moment_slope_with_log_volume": 0.35, "hydrostatic_bulk_modulus_GPa": 63.1}, "structure": {"cell": {"a": 8.427, "c": 4.138}, "sites": [["Y", "3f", 0.4033, 0, 0], ["Y", "3g", 0.759, 0, 0.5], ["Pd", "1a", 0, 0, 0], ["Bi", "2d", "1/3", "2/3", 0.5]], "relaxed_in": "r²SCAN+rVV10", "starting_structure": "a calculated one from the Alexandria database"}, "ground_state": {"method": "r²SCAN+rVV10", "program": "dft", "energy_above_hull_meV_per_atom": 0, "magnetic_order": "ferromagnetic"}, "notes_on_the_results": {"notes": ["With 2% less and more volume (steps of 0.02 in ln V), and the shape and atoms relaxed, in the same magnetic order, the pressure changes by +1.31 and −1.21 GPa, which is a bulk modulus of 63.1 GPa. Each 1% of volume changes a by 0.31% and c by 0.37%.", "The integral of the spin density's size, which is 0.55 μB per atom, changes by −0.73% when squeezed and by +0.68% when stretched, so d ln m/d ln V is 0.35. The net moment changes by −0.034 and +0.027 μB per formula unit."]}, "run_times": {"this_property": ["r²SCAN+rVV10 relaxation in a fixed cell, 5 runs (9 atoms, 432 k-points, spin-polarised): from 25 s (2 steps) to 50 s (3 steps) on 16 vCPUs (AMD EPYC), summing to 3.2 min."]}}